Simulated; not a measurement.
{"formula": "SrMgPt2Si2", "space_group": "P-3m1", "property": "band gap", "method": {"name": "HSE06, without phonons or spin–orbit coupling", "program": "dft", "known_error": "In our tests HSE06 closed several narrow gaps, of up to 0.3 eV, and an optical one of 0.75 eV. A zero can also be false where the real crystal has a lower symmetry."}, "structure": {"cell": {"a": 4.241, "c": 7.4}, "sites": [["Sr", "1a", 0, 0, 0], ["Mg", "1b", 0, 0, 0.5], ["Pt", "2d", "1/3", "2/3", 0.3192], ["Si", "2d", "1/3", "2/3", 0.6886]], "relaxed_in": "r²SCAN", "starting_structure": "a calculated one from the Alexandria database"}, "values": {"band_gap_eV": 0.0, "band_gap_with_spin_orbit_eV": null}, "ground_state": {"method": "r²SCAN", "program": "dft", "energy_above_hull_meV_per_atom": 33, "band_gap_eV": 0.0, "band_gap_with_spin_orbit_eV": 0.0, "magnetic_order": "none"}, "notes_on_the_results": {"notes": ["HSE06 with spin–orbit coupling wasn't run, since so plain a metal would have no gap with it either."]}, "run_times": {"this_property": ["HSE06 single point with band energies (6 atoms, 196 k-points, bands at 6 k-points): 28 s on 16 vCPUs (AMD EPYC)."]}}